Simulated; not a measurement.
{"formula": "CeOs4P12", "space_group": "Im-3", "property": "the elastic constants, and the bulk, shear and Young's moduli, in a hybrid", "method": {"name": "small strains in a hybrid, starting from the crystal as relaxed in r²SCANh", "program": "dft", "run_in": "r²SCANh", "as_run": ["There are no reliable elastic constants in r²SCANh. A cell's moments in r²SCAN differ between the two k-meshes, so it can't correct for the coarse k-mesh."], "in_general": "The crystal is strained slightly along each independent direction, in the hybrid that relaxed it and its own magnetic order. Each cell's atoms are relaxed on a coarse k-mesh, and r²SCAN's change of stress on a fine one corrects for that, except in a magnetic or correlated insulator, or where a strain nearly closes r²SCAN's gap. The moduli are Hill's means at 0 K. The DFT code relaxes the crystal and each strained cell's atoms, and gives the stresses. Our own scripts combine them and fit the constants."}, "caution": "Some of these results are doubtful; see the notes after them.", "structure": {"cell": {"a": 8.068}, "sites": [["Ce", "2a", 0, 0, 0], ["Os", "8c", 0.25, 0.25, 0.25], ["P", "24g", 0, 0.1433, 0.357]], "relaxed_in": "r²SCANh", "starting_structure": "a calculated one from the Materials Project"}, "values": {"bulk_modulus_in_GPa": null, "shear_modulus_in_GPa": null, "Young's_modulus_in_GPa": null}, "notes_on_the_results": {"notes": ["There are no reliable elastic constants in r²SCANh. A cell's moments in r²SCAN differ between the two k-meshes, so it can't correct for the coarse k-mesh.", "A linear fit to the stresses all the same gives, in GPa, C₁₁ = 379, C₁₂ = 104, C₄₄ = 131 (atoms relaxed under strains of about 1%). Hill's mean of those gives a bulk modulus of 195 GPa and a shear modulus of 133 GPa. These numbers may be far off, and don't count as results."]}, "run_times": {"this_calculation": ["r²SCAN relaxation in a fixed cell for the elastic constants, 6 runs (34 atoms, 7×7×7 k-mesh, spin-polarised): from 80 s (3 steps) to 19 min (5 steps) on 16 vCPUs, summing to 48 min.", "r²SCANh relaxation in a fixed cell for the elastic constants, 3 runs (34 atoms, 4 k-points, spin-polarised): from 5.3 min (4 steps) to 14 min (6 steps) on 16 vCPUs (AMD EPYC), summing to 28 min.", "r²SCANh relaxation in a fixed cell for the elastic constants, with its SCF unconverged (34 atoms, 4 k-points, spin-polarised): 1.8 min on 16 vCPUs (AMD EPYC).", "r²SCAN single point for the elastic constants, 6 runs (34 atoms, 4 k-points, spin-polarised): 28 s to 3.2 min each on 4 vCPUs (Intel Xeon), summing to 8.4 min.", "r²SCAN single point for the elastic constants, 6 runs (34 atoms, 7×7×7 k-mesh, spin-polarised): 45 s to 6.9 min each on 16 vCPUs, summing to 23 min.", "Together these used 28 vCPU-hours."]}}